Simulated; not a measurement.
{"formula": "MgCr2Pt9", "space_group": "P4/mmm", "property": "magnetic ground state among collinear orders", "method": {"name": "r²SCAN", "program": "dft", "known_error": "On metals of V to Ni other than oxides and halides in our tests, it told rightly whether a magnet has a net moment or is an antiferromagnet in 82 of 96, made strong magnets' net moments 14% too large on average, and gave moments to 13 of 22 that have no magnetic order. Its competing phases and elements may have used any of our builds. Put on one zero, their energies agreed within 0.13 meV per atom in nine of ten, but about one magnetic run in fifty ended in another state."}, "notes": ["The moments are spins alone, and a site's is that within a sphere whose radius is about 0.4 of its atom's shortest bond.", "A label such as Pt2 counts that element's sites, in the structure's order.", "The values with spin–orbit coupling rest on a further run, with no atom moved and the spins started along c. All the others leave it out.", "Plain r²SCAN's moments in the antiferromagnetic metals that we tested were about right where the measured ones are large, but 1 to 2 μB too high where those are about 2 μB or less. Plain r²SCAN also gives moments, small or large, to many metals that have no magnetic order."], "caution": "Some of these results are doubtful; see the notes after them.", "values": {"magnetic_order": "antiferromagnetic", "kind_of_order_is_decided_in_this_method": true, "net_moment_μB_per_formula_unit": 0.0, "site_moments_μB": {"Cr": [3.12, -3.12], "Pt2": [0.04, -0.04, 0.0]}, "with_spin_orbit": {"sizes_of_spin_moments_μB": {"Cr": 3.11}}, "without_it_on_the_same_k_points": {"sizes_of_spin_moments_μB": {"Cr": 3.13}}, "list_of_orders": [{"order": "the ground state's order (spins opposed in none of the Cr–Cr pairs at 3.87 Å, 1/4 at 3.90 Å and none at 7.88 Å)", "energy_meV_per_magnetic_atom": -16.0}, {"order": "spins opposed in none of the Cr–Cr pairs at 3.87 Å, none at 3.90 Å and all at 7.88 Å", "energy_meV_per_magnetic_atom": -2.3}, {"order": "spins opposed in all of the Cr–Cr pairs at 3.87 Å, all at 3.90 Å and all at 7.88 Å", "energy_meV_per_magnetic_atom": -1.5}, {"order": "parallel spins", "energy_meV_per_magnetic_atom": 0}]}, "structure": {"cell": {"a": 3.907, "c": 11.729}, "sites": [["Mg", "1a", 0, 0, 0], ["Cr", "2g", 0, 0, 0.3347], ["Pt", "1c", 0.5, 0.5, 0], ["Pt", "2e", 0, 0.5, 0.5], ["Pt", "2h", 0.5, 0.5, 0.334], ["Pt", "4i", 0, 0.5, 0.1694]], "relaxed_in": "r²SCAN", "starting_structure": "a calculated one from the Alexandria database"}, "ground_state": {"method": "r²SCAN", "program": "dft", "energy_above_hull_meV_per_atom": 0}, "notes_on_the_results": {"notes": ["By their coarse meshes of k-points, the list's energies can be several meV off.", "Spins are parallel out to 3.88 Å, and opposed in 1/4 of the Cr–Cr pairs at 3.91 Å and in 1/4 at 5.50 Å. The spins form (100) layers 3.9 Å apart, two up and two down.", "This is the lowest state found from 13 collinear starts. The list's distances and energies, per Cr, are from rougher runs with fewer k-points, on the structure relaxed from parallel spins. With the two compared states relaxed and with the full k-points, this state lies 23 meV per Cr below parallel spins. The list leaves out further states, from +2.0 up.", "By our own fit to the orders' energies, the couplings compete. So a non-collinear order, which this search leaves out, is likely to be lower.", "In its magnetic order, a distortion shifts atoms by up to 0.03 Å, which is averaged out in the structure that is given."]}}